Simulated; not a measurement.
{"formula": "AgZnGaF6", "space_group": "P-31c", "property": "phonon spectrum", "method": {"name": "harmonic phonons by finite displacements in r²SCAN", "program": "The DFT code for the forces and phonopy 4.13 for the interpolation, with our own scripts for the force constants and sums", "known_error": "In our tests of r²SCAN on insulators without moments, the highest optical frequency at Γ, without any longitudinal shift, was typically 1.3% from the measured one (91 crystals) and the entropy at 298 K 1.2% (62), with nine in ten within about 6 and 4%, but one soft polar mode was 30% too low."}, "notes": ["The force constants are from frozen waves at 4 distinct wavevectors, on a superlattice that is at least 10 Å across.", "The LO–TO splitting is from Born charges and ε∞ found by perturbation theory with r²SCAN.", "The optical frequencies at Γ are without the shift of the longitudinal modes.", "The sums over the modes are given whether or not the crystal survives to each temperature, and leave out anharmonicity and thermal expansion.", "An instability between the calculated wavevectors could be missed, as could a weak one to a uniform strain.", "The Debye temperature is that of a Debye spectrum with the same mean frequency, and can lie far from the usual one, which rests on the sound waves.", "The dispersion's lines are in the reciprocal axes of the conventional cell, and run from Γ up to the wave that doubles the primitive cell. A point with * is interpolated, which is least sure for the lowest branches, and can make a real mode imaginary. At ζ = 0 the longitudinal modes have their shift for that direction.", "The remaining notes are on the crystal's structure and ground state.", "r²SCAN puts Cu's and Ag's filled d levels too high, so such a compound's gap is typically 1 to 2 eV too narrow, and can close."], "structure": {"cell": {"a": 5.252, "c": 10.24}, "sites": [["Ag", "2b", 0, 0, 0], ["Zn", "2c", "1/3", "2/3", 0.25], ["Ga", "2d", "2/3", "1/3", 0.25], ["F", "12i", 0.019, 0.3823, 0.6467]], "relaxed_in": "r²SCAN", "starting_structure": "a calculated one from the Alexandria database"}, "values": {"has_imaginary_modes": false, "highest_frequency_cm-1": 534, "optical_frequencies_at_gamma_cm-1": [46, 46, 70, 72, 72, 78, 92, 92, 105, 108, 116, 119, 119, 127, 127, 195, 198, 199, 199, 200, 203, 205, 205, 249, 249, 253, 253, 277, 277, 280, 280, 354, 354, 355, 365, 365, 369, 369, 370, 370, 388, 434, 434, 463, 484, 484, 490, 490, 521, 522, 525], "highest_longitudinal_frequency_at_gamma_cm-1": 534, "frequencies_at_zone_boundary_cm-1": {"A": [28, 28, 28, 28, 48, 48, 85, 85, 85, 85, 103, 103, 113, 113, 123, 123, 123, 123, 196, 196, 202, 202, 202, 202, 202, 202, 251, 251, 251, 251, 279, 279, 279, 279, 359, 359, 359, 359, 370, 370, 370, 370, 389, 389, 434, 434, 487, 487, 487, 487, 522, 522, 525, 525], "M": [31, 38, 46, 53, 72, 73, 75, 81, 81, 81, 86, 109, 128, 131, 136, 145, 154, 164, 165, 174, 180, 180, 188, 190, 196, 204, 233, 241, 250, 253, 296, 300, 315, 320, 328, 339, 355, 359, 374, 380, 400, 401, 402, 405, 440, 443, 449, 456, 493, 499, 501, 518, 523, 523], "L": [42, 42, 49, 49, 61, 61, 79, 79, 84, 84, 100, 100, 129, 129, 141, 141, 158, 158, 172, 172, 178, 178, 188, 188, 201, 201, 237, 237, 252, 252, 297, 297, 320, 320, 333, 333, 357, 357, 376, 376, 391, 391, 416, 416, 441, 441, 452, 452, 491, 491, 514, 514, 522, 522]}, "dispersion_cm-1": {"(ζ, 0, 0)": {"ζ = 0": [0, 0, 0, 46, 46, 70, 72, 73, 78, 92, 101, 105, 108, 116, 119, 119, 127, 127, 195, 198, 199, 200, 203, 205, 205, 217, 249, 249, 253, 255, 277, 277, 280, 289, 354, 354, 355, 365, 365, 369, 369, 370, 388, 434, 434, 438, 463, 484, 484, 490, 521, 522, 525, 534], "ζ = 1/4*": [24, 37, 42, 50, 65, 74, 75, 75, 77, 83, 103, 104, 110, 117, 126, 129, 134, 138, 179, 181, 187, 193, 203, 208, 216, 221, 233, 238, 247, 250, 289, 295, 296, 301, 342, 349, 358, 364, 369, 370, 382, 384, 394, 422, 437, 441, 456, 481, 489, 491, 505, 520, 522, 529], "ζ = 1/2": [31, 38, 46, 53, 72, 73, 75, 81, 81, 81, 86, 109, 128, 131, 136, 145, 154, 164, 165, 174, 180, 180, 188, 190, 196, 204, 233, 241, 250, 253, 296, 300, 315, 320, 328, 339, 355, 359, 374, 380, 400, 401, 402, 405, 440, 443, 449, 456, 493, 499, 501, 518, 523, 523]}, "(ζ, ζ, 0)": {"ζ = 0": [0, 0, 0, 46, 46, 70, 72, 73, 78, 92, 101, 105, 108, 116, 119, 119, 127, 127, 195, 198, 199, 200, 203, 205, 205, 217, 249, 249, 253, 255, 277, 277, 280, 289, 354, 354, 355, 365, 365, 369, 369, 370, 388, 434, 434, 438, 463, 484, 484, 490, 521, 522, 525, 534], "ζ = 1/3*": [53, 53, 57, 57, 77, 77, 80, 81, 82, 82, 89, 92, 118, 130, 138, 138, 156, 156, 160, 160, 176, 176, 200, 200, 214, 218, 229, 229, 237, 244, 305, 305, 317, 317, 328, 328, 355, 368, 382, 382, 400, 400, 403, 406, 441, 441, 449, 449, 498, 498, 502, 513, 522, 522], "ζ = 1/2": [31, 38, 46, 53, 72, 73, 75, 81, 81, 81, 86, 109, 128, 131, 136, 145, 154, 164, 165, 174, 180, 180, 188, 190, 196, 204, 233, 241, 250, 253, 296, 300, 315, 320, 328, 339, 355, 359, 374, 380, 400, 401, 402, 405, 440, 443, 449, 456, 493, 499, 501, 518, 523, 523]}, "(0, 0, ζ)": {"ζ = 0": [0, 0, 0, 46, 46, 70, 72, 72, 92, 92, 102, 105, 108, 117, 119, 119, 127, 127, 195, 198, 199, 199, 200, 203, 205, 205, 249, 249, 253, 253, 277, 277, 280, 280, 354, 354, 365, 365, 369, 369, 370, 370, 388, 390, 434, 434, 484, 484, 490, 490, 521, 522, 524, 525], "ζ = 1/4*": [14, 14, 26, 40, 40, 64, 77, 77, 90, 90, 103, 104, 110, 116, 120, 120, 126, 126, 195, 197, 200, 200, 201, 203, 204, 204, 249, 249, 252, 252, 278, 278, 279, 279, 356, 356, 363, 363, 369, 369, 370, 370, 388, 390, 434, 434, 485, 485, 489, 489, 521, 522, 525, 525], "ζ = 1/2": [28, 28, 28, 28, 48, 48, 85, 85, 85, 85, 103, 103, 113, 113, 123, 123, 123, 123, 196, 196, 202, 202, 202, 202, 202, 202, 251, 251, 251, 251, 279, 279, 279, 279, 359, 359, 359, 359, 370, 370, 370, 370, 389, 389, 434, 434, 487, 487, 487, 487, 522, 522, 525, 525]}}, "density_of_states": {"bin_width_cm-1": 40, "percent_of_modes": [3, 13, 9, 9, 10, 8, 4, 7, 6, 10, 5, 6, 7, 4]}, "mean_frequency_cm-1": 258, "mean_frequency_by_element_cm-1": {"Ag": 81, "Zn": 187, "Ga": 252, "F": 300}, "debye_temperature_of_the_mean_frequency_K": 495, "widest_gap_cm-1": 22, "branch_groups": [{"branches": 30, "range_cm-1": [0, 255], "kinetic_energy_percent": {"F": 52, "Ag": 20, "Zn": 16, "Ga": 12}}, {"branches": 24, "range_cm-1": [277, 534], "kinetic_energy_percent": {"F": 85, "Ga": 10}}], "zero_point_energy_meV_per_atom": 48.0, "vibrational_free_energy_meV_per_atom": {"50 K": 47, "100 K": 44, "200 K": 29, "298 K": 5, "600 K": -107, "1000 K": -314}, "vibrational_entropy_J_per_K_mol_atoms": {"50 K": 3.4, "100 K": 9.0, "200 K": 19.3, "298 K": 27.2, "600 K": 43.2, "1000 K": 55.6}, "isochoric_heat_capacity_J_per_K_mol_atoms": {"50 K": 5.5, "100 K": 11.2, "200 K": 18.3, "298 K": 21.3, "600 K": 23.9, "1000 K": 24.6}, "isochoric_specific_heat_at_298_K_J_per_g_K": 0.538, "mean_on_site_force_constant_N_per_m": {"Ag": 51, "Zn": 181, "Ga": 366, "F": 124}, "rms_displacement_along_one_axis_at_298_K_Å": {"Ag": 0.13, "Zn": 0.121, "Ga": 0.111, "F": 0.14}, "rms_displacement_along_one_axis_at_0_K_Å": {"Ag": 0.048, "Zn": 0.047, "Ga": 0.043, "F": 0.067}, "rms_displacement_by_axis_at_298_K_Å": {"Ag": {"c": 0.115, "perpendicular to c": 0.137}, "Zn": {"c": 0.15, "perpendicular to c": 0.104}, "Ga": {"c": 0.13, "perpendicular to c": 0.1}, "F": {"c": 0.153, "perpendicular to c": 0.133}}}, "ground_state": {"method": "r²SCAN", "program": "dft", "energy_above_hull_meV_per_atom": 20, "magnetic_order": "none"}, "notes_on_the_results": {"notes": ["The zone's boundary is listed only where a wave doubles the cell. The softest mode there has 35% of its kinetic energy on F, 25% on Ag, 21% on Ga and 20% on Zn, and moves the atoms mostly perpendicular to c."]}, "run_times": {"this_property": ["r²SCAN single point (18 atoms, 96 k-points): 16 s on 4 vCPUs (AMD EPYC).", "r²SCAN single point, 47 runs: from 9 s (18 atoms, 96 k-points) to 30 s (36 atoms, 48 k-points) on 16 vCPUs (AMD EPYC), summing to 15 min.", "r²SCAN DFPT permittivity and Born charges with their ground state (18 atoms, 75 k-points, further k-points of its own for the field's response): 22 s on 16 vCPUs (AMD EPYC).", "phonopy, phonon spectrum and thermal properties from given force constants (18 atoms): 5 s on 4 vCPUs (AMD EPYC).", "phonopy, phonon density of states from given force constants (18 atoms): 3 s on 4 vCPUs (AMD EPYC).", "phonopy, phonon dispersion from given force constants (18 atoms): 2 s on 4 vCPUs (AMD EPYC).", "Together these used 4.2 vCPU-hours."]}}